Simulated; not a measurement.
{"material": "RhSi", "structure_type": "MnP type", "space_group": "Pnma (62)", "method": "Plane-wave PAW DFT, on a perfect, fully ordered crystal. r²SCAN, PBEsol and RPBE each relaxed it at 0 K within its space group, and searched its primitive cell for a lower electronic or magnetic state. Each keeps its own lattice. The main method is r²SCAN, whose lattice and moments any further method takes, with no such search. Spin–orbit coupling is left out unless it's named. Each film or square line is a flawless single crystal at 295 K, with the bulk's bands, and with walls that are assumed to scatter every electron diffusely. Grain boundaries, liners, surface states and confinement are left out, so the narrowest widths only show that model's limit. It's solved in the relaxation-time approximation, in which each state takes the transport time of the nearest patch of the Fermi surface in the bulk's full Boltzmann solution for scattering by phonons. A mean is over 192 evenly spread orientations, as for long grains in series.", "lab_check": "This model passed its lab check on elemental metals' films. With diffuse faces the main method differed from 16 measured rises in resistivity of thin single-crystal films, of 6 elemental metals and nearly all from one laboratory, by 39% on average (12 too low), where our limit for passing is 50%, and gave about half of the one magnet's. It differed from 12 less certain values by a factor of 1.5 on average. An earlier study of this model missed a stricter limit on more films. Lines are unchecked. No compound has a firm check.", "conventional_cell_by_method": {"r²SCAN": {"a_A": 5.5445, "b_A": 3.0898, "c_A": 6.3786}, "PBEsol": {"a_A": 5.5383, "b_A": 3.0615, "c_A": 6.3683}, "RPBE": {"a_A": 5.6105, "b_A": 3.1238, "c_A": 6.4537}}, "primitive_cell_in_r²SCAN": {"vectors_A": [[5.5445, 0.0, 0.0], [0.0, 3.0898, 0.0], [0.0, 0.0, 6.3786]], "fractional_sites": [["Si", 0.6838, 0.25, 0.9431], ["Si", 0.3162, 0.75, 0.0569], ["Si", 0.1838, 0.25, 0.5569], ["Si", 0.8162, 0.75, 0.4431], ["Rh", 0.5021, 0.25, 0.2975], ["Rh", 0.4979, 0.75, 0.7025], ["Rh", 0.0021, 0.25, 0.2025], ["Rh", 0.9979, 0.75, 0.7975]]}, "largest_difference_from_a_fuller_solution_on_the_Cartesian_axes_at_5_to_20_nm_percent": {"r²SCAN": 4.5, "PBEsol": 3.3, "RPBE": 4.4, "r²SCAN with spin–orbit coupling": 4.2}, "widths_nm": [2, 3, 4, 5, 7, 10, 15, 20, 30, 50], "mean_resistivity_uohm_cm": {"r²SCAN": {"bulk": 112.0, "film": [267.0, 219.0, 194.0, 178.0, 159.0, 145.0, 133.0, 128.0, 122.0, 118.0], "line": [434.0, 327.0, 274.0, 241.0, 203.0, 175.0, 153.0, 142.0, 132.0, 124.0]}, "PBEsol": {"bulk": 120.0, "film": [276.0, 227.0, 202.0, 186.0, 167.0, 152.0, 141.0, 136.0, 130.0, 126.0], "line": [440.0, 334.0, 281.0, 248.0, 211.0, 183.0, 161.0, 150.0, 140.0, 132.0]}, "RPBE": {"bulk": 125.0, "film": [283.0, 234.0, 208.0, 192.0, 173.0, 158.0, 147.0, 141.0, 136.0, 131.0], "line": [446.0, 340.0, 286.0, 254.0, 216.0, 188.0, 166.0, 156.0, 145.0, 137.0]}, "r²SCAN with spin–orbit coupling": {"bulk": 116.0, "film": [274.0, 225.0, 199.0, 183.0, 164.0, 149.0, 138.0, 132.0, 126.0, 122.0], "line": [442.0, 334.0, 280.0, 247.0, 209.0, 180.0, 158.0, 147.0, 136.0, 128.0]}}, "least_and_most_of_the_orientations_tried_in_r²SCAN_uohm_cm": {"film": {"5 nm": [30.4, 450.0], "10 nm": [26.8, 346.0], "20 nm": [25.2, 294.0]}, "line": {"5 nm": [39.4, 606.0], "10 nm": [31.1, 417.0], "20 nm": [27.2, 326.0]}}, "by_top_face_in_r²SCAN_uohm_cm": {"(001), with the current along [010]": {"film": {"5 nm": 33.3, "10 nm": 28.2, "20 nm": 25.8}, "line": {"5 nm": 39.5, "10 nm": 31.2, "20 nm": 27.3}}, "(001), with the current at right angles to [010]": {"film": {"5 nm": 379.0, "10 nm": 308.0, "20 nm": 274.0}, "line": {"5 nm": 605.0, "10 nm": 416.0, "20 nm": 325.0}}, "(100), with the current along [010]": {"film": {"5 nm": 30.4, "10 nm": 26.8, "20 nm": 25.2}, "line": {"5 nm": 39.5, "10 nm": 31.2, "20 nm": 27.3}}, "(100), with the current at right angles to [010]": {"film": {"5 nm": 83.1, "10 nm": 75.5, "20 nm": 71.7}, "line": {"5 nm": 119.0, "10 nm": 93.1, "20 nm": 80.4}}, "(010), with the current along [100]": {"film": {"5 nm": 450.0, "10 nm": 346.0, "20 nm": 294.0}, "line": {"5 nm": 605.0, "10 nm": 416.0, "20 nm": 325.0}}, "(010), with the current at right angles to [100]": {"film": {"5 nm": 104.0, "10 nm": 86.0, "20 nm": 76.9}, "line": {"5 nm": 119.0, "10 nm": 93.2, "20 nm": 80.4}}, "(110), with the current along [1-10]": {"film": {"5 nm": 328.0, "10 nm": 261.0, "20 nm": 226.0}, "line": {"5 nm": 447.0, "10 nm": 314.0, "20 nm": 250.0}}, "(110), with the current at right angles to [1-10]": {"film": {"5 nm": 100.0, "10 nm": 84.3, "20 nm": 76.0}, "line": {"5 nm": 120.0, "10 nm": 93.9, "20 nm": 80.9}}, "(101), with the current along [010]": {"film": {"5 nm": 31.2, "10 nm": 27.3, "20 nm": 25.4}, "line": {"5 nm": 39.4, "10 nm": 31.1, "20 nm": 27.2}}, "(101), with the current at right angles to [010]": {"film": {"5 nm": 193.0, "10 nm": 168.0, "20 nm": 155.0}, "line": {"5 nm": 303.0, "10 nm": 222.0, "20 nm": 182.0}}, "(011), with the current along [100]": {"film": {"5 nm": 441.0, "10 nm": 342.0, "20 nm": 291.0}, "line": {"5 nm": 606.0, "10 nm": 417.0, "20 nm": 326.0}}, "(011), with the current at right angles to [100]": {"film": {"5 nm": 96.9, "10 nm": 78.4, "20 nm": 68.8}, "line": {"5 nm": 110.0, "10 nm": 84.6, "20 nm": 71.8}}, "(111), with the current along [1-10]": {"film": {"5 nm": 327.0, "10 nm": 260.0, "20 nm": 225.0}, "line": {"5 nm": 447.0, "10 nm": 315.0, "20 nm": 250.0}}, "(111), with the current at right angles to [1-10]": {"film": {"5 nm": 109.0, "10 nm": 88.8, "20 nm": 78.8}, "line": {"5 nm": 130.0, "10 nm": 99.4, "20 nm": 84.1}}}, "mean_resistivity_of_a_10_nm_line": {"range_across_methods_as_percent_of_their_mean": 7.3, "over_copper's_in_the_same_functional": {"r²SCAN": 21.6, "PBEsol": 22.8, "RPBE": 21.7, "r²SCAN with spin–orbit coupling": 22.2}}, "mean_resistivity_of_a_5_nm_line": {"range_across_methods_as_percent_of_their_mean": 5.3, "over_copper's_in_the_same_functional": {"r²SCAN": 16.6, "PBEsol": 17.3, "RPBE": 16.5, "r²SCAN with spin–orbit coupling": 17.0}}, "run_times": ["r²SCAN relaxation of the crystal, with a search for lower electronic states, in the DFT code (8 atoms): 232 s on 32 vCPUs (AMD EPYC).", "PBEsol relaxation of the crystal, with a search for lower electronic states, in the DFT code (8 atoms): 65 s on 32 vCPUs (AMD EPYC).", "RPBE relaxation of the crystal, with a search for lower electronic states, in the DFT code (8 atoms): 75 s on 32 vCPUs (AMD EPYC).", "r²SCAN phonons and phonon-limited resistivity, in the DFT code (8 atoms): 2,540 s on 32 vCPUs (AMD EPYC).", "PBEsol phonons and phonon-limited resistivity, in the DFT code (8 atoms): 1,551 s on 32 vCPUs (AMD EPYC).", "RPBE phonons and phonon-limited resistivity, in the DFT code (8 atoms): 1,657 s on 32 vCPUs (Intel Xeon).", "r²SCAN with spin–orbit coupling phonons and phonon-limited resistivity, in the DFT code, in which at least one calculation stopped for want of memory: 13,980 s on 32 vCPUs (AMD EPYC).", "r²SCAN with spin–orbit coupling phonons and phonon-limited resistivity, in the DFT code (8 atoms): 553 s on one H200."]}